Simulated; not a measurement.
{"formula": "Ba5ScS6", "space_group": "C2/m", "property": "optical response and colour of a metal", "method": {"name": "r²SCAN+rVV10", "program": "dft", "known_error": "In our tests on 21 metals, its reflectance near 633 nm missed the measured one by 4 percentage points in the median, but by 19 to 28 in copper, TiN and AuAl₂, and in an earlier test by 38 in VN."}, "notes": ["The spectrum is that of independent particles, without local fields or spin–orbit coupling. The free electrons' damping isn't calculated, but taken as 0.1 eV. The transitions between bands are smeared by 0.1 eV, and their lifetimes, which would smooth peaks and dips, are left out.", "A reflectance is a flat surface's at normal incidence, and the colour is that of its mirror reflection in daylight. They and ε are means over polarisations. The film is free-standing and has that mean ε, and the sunlight is AM1.5G. The sphere is far smaller than the wavelength, and a value for a range is a mean over photon energy.", "The lowest plasmon is taken as the first energy at which ε₁ rises through zero with an ε₂ under 2, or under 5 if that zero is sharp. The strongest peak of energy loss can lie far higher."], "values": {"unscreened_plasma_energy_of_free_electrons_eV": 2.17, "least_unscreened_plasma_energy_over_polarisations_eV": 1.87, "polarisation_of_plasmon_and_onset": "in the direction in which the crystal conducts best", "lowest_plasmon_eV": 1.11, "interband_onset_eV": null, "width_of_clear_window_above_plasmon_eV": 1.93, "reflectance_percent": {"450 nm": 17, "550 nm": 13, "633 nm": 10, "650 nm": 10}, "permittivity_at_633_nm": {"ε1": 3.8, "ε2": 0.27}, "interband_ε2": {"0.5 eV": 6.4, "0.75 eV": 1.4, "1 eV": 0.43, "1.25 eV": 0.91, "1.5 eV": 0.47, "2 eV": 0.2, "3 eV": 0.7, "5 eV": 4.0}, "colour_CIELAB": {"L*": 42, "a*": 0, "b*": -11, "C*": 11}, "sunlight_absorbed_by_an_opaque_piece_percent": 79, "daylight_through_a_10_nm_film_percent": 95, "width_of_hyperbolic_range_eV": 0.0, "absorption_of_a_small_sphere_in_water_um2_per_um3": {"400 to 700 nm": 0.84, "700 to 1350 nm": 6.5}, "mean_interband_ε2_from_800_to_2500_nm": 1.3}, "structure": {"cell": {"a": 7.575, "b": 13.07, "c": 7.526, "beta": 109.67}, "sites": [["Ba", "2a", 0, 0, 0], ["Ba", "4g", 0, 0.3285, 0], ["Ba", "4h", 0, 0.1657, 0.5], ["Sc", "2d", 0, 0.5, 0.5], ["S", "4i", 0.2824, 0, 0.729], ["S", "8j", 0.2227, 0.3521, 0.725]], "relaxed_in": "r²SCAN+rVV10", "starting_structure": "a calculated one from the Alexandria database"}, "ground_state": {"method": "r²SCAN+rVV10", "program": "dft", "energy_above_hull_meV_per_atom": 94, "magnetic_order": "none"}, "notes_on_the_results": {"notes": ["The free electrons' plasma energy is 2.17 eV (2.6 at 48° from a, 2.0 at 29° from c and 1.9 along b). The plasmon is given for light polarised in the direction in which the crystal conducts best. With the transitions between bands, the lowest plasmon lies at 1.11 eV, where that polarisation's ε₁ rises through zero and ε₂, with the free electrons' part, is 0.73.", "Up to 8 eV, the mean ε₂ of the transitions between bands has local peaks of 0.92 at 1.3 eV, 5.3 at 4.5 eV and 7.0 at 7.2 eV. For light polarised in the direction in which the crystal conducts best, the ε₂ of the transitions between bands is already over 1 at 0.3 eV, the lowest energy that is looked at, so no onset is given. But it falls under 1 higher up. Counting only energies below 5 eV, it stays there longest from 0.41 eV, and that stretch ends at 3.04 eV. It stays under 1 from the plasmon up to 3.04 eV, which is a clear window of 1.93 eV.", "Between 0.5 and 5 eV, a small sphere of it in water absorbs with its most prominent peak at 0.88 eV, where its cross-section for each volume is 59 μm² per μm³ and ε is −3.5 + 1.1i for the polarisation that absorbs most. The sphere's plasmon needs ε₁ near −3.5 and a small ε₂.", "From 7.56 eV to 7.72 eV, ε₁ is negative for one polarisation and positive for another, and that is the widest of several such stretches. But to count as hyperbolic it has to be larger in size than ε₂ in both, and no such range is 0.05 eV wide. Within that stretch it comes nearest at 7.65 eV, where ε is −0.50 + 6.4i at 33° from c and 0.55 + 7.0i at 53° from a.", "The remaining notes are on the crystal's structure and ground state.", "The ground state's Fermi level lies about 0.6 eV above a gap of about 2.2 eV, with 1 electron between them for every 12 atoms."]}, "run_times": {"this_property": ["r²SCAN+rVV10 single point with independent-particle optics (12 atoms, 192 k-points, 48-point k-mesh for the optics, 175 bands, k·p interpolation between the k-points): 45 s on 16 vCPUs (Intel Xeon)."]}}